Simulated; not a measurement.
{"formula": "Sc4Co2Ga5", "space_group": "P2/m", "property": "orbital make-up of the electronic states", "method": {"name": "r²SCAN, with Löwdin's projections of the states", "program": "our DFT code", "known_error": "In our tests on 61 crystals, our DFT code and VASP agreed within 0.05 eV on a centre and 1 point on a share nine times in ten, but another choice of orbitals often changes a share by 10 to 60% of itself, and typically moves a centre by 0.1 eV, or by 0.3 for an early metal's d and 0.7 for a metal's p."}, "notes": ["Our DFT code projects the states on free atoms' orbitals, made orthogonal by Löwdin's method, and our own script averages over energy, so counts and shares are approximate.", "A shell's centre is the mean energy of the middle 80% of its filled states, over all its element's atoms, and its marks are the means around their 10% and 90% points. Its count includes its share of the bonds, so a formally empty shell has one too.", "Energies are from the Fermi level, and states are counted down to −12 eV, or −17 for Sc 3d, Ga 4s and Ga 4p. A shell may have gaps between its marks, so its centre is a mean and needn't be a level. Weight in a distant band can pull a mark far out, and the centre too.", "Densities of states are of both spins, and are converged to about 5%, except beside narrow peaks and in dips. Those at the Fermi level are averaged over about 0.1 eV, so beside a steep edge they take in its tail.", "The rest of the states lies in shells that aren't named, such as most elements' outer s, or in no orbital, as between the atoms. Most metals' empty p shells aren't projected on, so their neighbours' counts and shares take in part of that weight.", "The d shell of Sc is wide enough to take in part of the neighbours' states, so its weight in the filled states and at the Fermi level can be too high.", "The remaining notes are on the crystal's structure and ground state.", "r²SCAN puts the magnetic metals Cr, Fe and Co too low in energy beside many of their compounds, so one that has been made can seem unstable, most of all where that element is among its competing phases.", "r²SCAN can give a metal moments that are too large, or that the real one lacks, and can choose the wrong order."], "caution": "The crystal's structure or ground state is in some doubt; see the notes after the results.", "values": {"filled_shells": {"Sc 3d": {"electrons_per_atom": 1.9, "centre_eV": -1.9, "lower_mark_eV": -5.1, "upper_mark_eV": -0.3}, "Co 3d": {"electrons_per_atom": 7.8, "centre_eV": -2.03, "lower_mark_eV": -3.3, "upper_mark_eV": -0.8}, "Ga 4s": {"electrons_per_atom": 1.2, "centre_eV": -6.39, "lower_mark_eV": -9.1, "upper_mark_eV": -2.6}, "Ga 4p": {"electrons_per_atom": 2.3, "centre_eV": -2.81, "lower_mark_eV": -7.1, "upper_mark_eV": -0.5}}, "states_at_the_fermi_level_per_eV_per_atom": 0.51, "mean_states_per_eV_per_atom_in_ranges_from_the_fermi_level": {"−1.5 to 0 eV": 0.74, "−0.3 to 0 eV": 0.56, "0 to 0.3 eV": 0.5, "0 to 1.5 eV": 0.55}, "shares_at_the_fermi_level_percent": {"Sc 3d": 42, "Ga 4p": 31, "Co 3d": 17, "Ga 4s": 3, "the rest": 8}, "states_at_the_fermi_level_per_eV_per_atom_of_its_element": {"Sc 3d": 0.59, "Co 3d": 0.47, "Ga 4s": 0.029, "Ga 4p": 0.35}}, "structure": {"cell": {"a": 6.8, "b": 3.207, "c": 8.71, "beta": 94.71}, "sites": [["Sc", "2m", 0.2529, 0, 0.5552], ["Sc", "2m", 0.335, 0, 0.1384], ["Co", "2n", 0.4386, 0.5, 0.3688], ["Ga", "1b", 0, 0.5, 0], ["Ga", "2n", 0.0602, 0.5, 0.3053], ["Ga", "2n", 0.3144, 0.5, 0.8408]], "relaxed_in": "r²SCAN", "starting_structure": "a calculated one from the Alexandria database"}, "ground_state": {"method": "r²SCAN", "program": "our DFT code", "energy_above_hull_meV_per_atom": 114, "magnetic_order": "ferromagnetic", "kind_of_order_is_decided_in_this_method": false}, "notes_on_the_results": {"notes": ["Within 1.5 eV of the Fermi level the density of states, per eV and atom and averaged over about 0.1 eV, is highest (1.13) at the lower end of that range. Within 1.5 eV of the Fermi level it is lowest (0.49) at +0.25 eV.", "The remaining notes are on the crystal's structure and ground state.", "The magnetic order is undecided, since the lowest states are too close to rank with confidence."]}, "run_times": {"this_property": ["Our DFT code, r²SCAN single point with density of states (11 atoms, 264 k-points, 1,600-point k-mesh for the density of states, spin-polarised): 73 s on 16 vCPUs (AMD EPYC)."]}}